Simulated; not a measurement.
{"formula": "K2CaCd2O4", "space_group": "C2/m", "property": "spin–orbit splittings at the band edges", "method": {"name": "r²SCAN with spin–orbit coupling", "program": "dft", "known_error": "In our tests on 11 semiconductors with no atom heavier than tellurium, r²SCAN's split-off energies were typically 5% under the measured ones (in Carrier and Wei, arXiv:cond-mat/0403409), while its gaps are usually too narrow, and its spin splittings have had only one test against measurement (Sakano et al., arXiv:1205.3005)."}, "notes": ["The bands, and so the gap, were made self-consistent with spin–orbit coupling, with no atom moved.", "The crystal has an inversion, which with time reversal keeps every level twofold, so no band's spins are split.", "Coordinates of k are in the reciprocal axes of the conventional cell.", "The remaining notes are on the crystal's structure and ground state.", "The gap of an oxide of Zn, Cd, In or tetravalent Sn in r²SCAN is often half the real one."], "values": {"r²SCAN_gap_without_the_coupling_eV": 1.68, "r²SCAN_gap_with_the_coupling_eV": 1.68, "valence_top_at": "near k = (0.25, 0, 0.29)", "conduction_bottom_at": "Γ", "valence_spin_splitting_meV": 0, "valence_spin_splitting_coefficient_α_eV_Å": 0, "conduction_spin_splitting_meV": 0, "conduction_spin_splitting_coefficient_α_eV_Å": 0}, "structure": {"cell": {"a": 12.537, "b": 3.616, "c": 8.794, "beta": 127.43}, "sites": [["K", "4i", 0.1843, 0, 0.7959], ["Ca", "2a", 0, 0, 0], ["Cd", "4i", 0.3742, 0, 0.6248], ["O", "4i", 0.2167, 0, 0.3217], ["O", "4i", 0.4356, 0, 0.1122]], "relaxed_in": "r²SCAN", "starting_structure": "a calculated one from the Alexandria database"}, "ground_state": {"method": "r²SCAN", "program": "dft", "energy_above_hull_meV_per_atom": 22, "magnetic_order": "none"}, "notes_on_the_results": {"notes": ["Without the coupling, neither edge is a threefold level that lies clear of the other bands, so no split-off energy is given."]}, "run_times": {"this_property": ["r²SCAN+SOC single point with band energies (9 atoms, 60 k-points, with a search for the band edges over many further k-points): 6 s on 16 vCPUs (AMD EPYC)."]}}